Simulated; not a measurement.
{"film": "hydrogenated amorphous silicon carbide (SiC:H) with 42% H", "guest": "Sc", "method": "Plane-wave PAW DFT in our DFT code, at Γ, in fixed periodic cells with one added atom of the guest. Many starts were proposed by a learned potential, and r²SCAN found every structure here, with a cutoff of 330 eV, coarse grids and a held total spin. Energies are single points at those structures, with a free spin and the program's search for lower electronic states, in r²SCAN, r²SCAN+rVV10 and PBEsol at 570 eV, and in HSE06 and DD-PBE0 at 510 eV. (The cutoffs are smooth, and the program's warnings quote their upper ends, 10% higher.) Another method may prefer another site, spin or path than r²SCAN's. DD-PBE0 is PBE0 with 1/ε∞ of exact exchange, here 0.24. A full shell with a wide gap was tested for a magnetic state only in r²SCAN. There is no spin–orbit coupling, and no thermal or zero-point term. A cell's highest filled and lowest empty Kohn–Sham levels are given where they lie at the guest, shifted for its images, which can put them outside the gap.", "cells": "The film is modelled by 5 periodic cells, with no surface, which were chosen from 12 for a low energy and a wide gap. Each was built from chosen groups, with no dangling bond, by Wooten, Winer and Weaire's bond switching on our own rough springs, at a chosen 1.95 g/cm³, so its chemistry is assumed, and a deposited film has more defects. The learned potential PET-MAD-S 1.6 then relaxed each, with or without a brief anneal, and kept whichever of 70 or more local disturbances lowered it, and r²SCAN+rVV10 relaxed it to zero stress. This record uses 3 of them.", "check_against_measurements": "We found no measured energy of solution or charge level to check these against. Ten ions' bonds in silica, two silicate glasses and As₂Se₃ were a mean of 3.7% from those in X-ray absorption, and mostly too long, which missed our mark of 3%. The measured ions have compensating charges nearby, which these lack, and six are in a glass of another composition.", "known_errors": "Cells scatter by a median 0.14 eV, and in 10 trials another seed's first search moved the stablest energy by a mean of 0.15 eV (each about 6% of a typical one), and at worst by 0.65 eV. In cells four times as large, 9 energies at charge +1 moved by a mean of 0.02 eV (about 1%), 16 at +2 by 0.10 eV (2%), and 10 at higher charges by 0.25 eV (5%), and at worst by 0.53 eV. About a tenth of charged sites have a potential that is centred away from the guest, and can be further off. VASP's r²SCAN, at the same structures, differed from 21 energies of solution by a mean of 0.04 eV (1.5%). A search twice as hard found a site over 0.1 eV lower for 16 of 81 charges, and ended that much higher for 3. Real films have rarer and deeper sites, and other defects, than a few small cells do, and their density may differ.", "film_alone": {"atoms_in_a_cell": {"Si": 40, "C": 44, "H": 60}, "density_g_per_cm3": 1.98, "r²SCAN_permittivity_at_Γ_as_a_median_of_three_cells": {"static": 5.76, "optical": 4.25}, "gap_at_Γ_eV": {"r²SCAN": 3.09, "r²SCAN+rVV10": 3.06, "PBEsol": 2.67, "HSE06": 3.7, "DD-PBE0": 4.37}}, "definitions": "An energy of solution is that of moving one atom from its own crystal (hcp Sc, relaxed in each semilocal method on a dense mesh), or from the vacuum, to the lowest site found in a cell. Any electrons go to or from the middle of that method's gap. A real contact sets another Fermi level, and each eV higher adds the charge × 1 eV, so a negative energy needn't mean that the metal dissolves. A charge is the whole cell's, and needn't be the guest's oxidation state. Its images are corrected by Kumagai and Oba's scheme. Charges from 0 to +3 were tried. A learned potential relaxed over 100 starts in a cell, in its voids and its bonds, and at each charge r²SCAN relaxed the lowest few and some others. In cell 1 r²SCAN also started from low sites found there for Mg. The guest replaces no atom, so a slow reaction with the film could end lower. A charge has values only if r²SCAN leaves no loose electron, hole or spin in the film in at least half of the cells, though the film's own bonds may take up or give a pair of electrons. A level under 0 or over the gap lies in a band. Two of the film's atoms count as bonded up to 0.33 Å over their covalent radii's sum, unless both are Si, Ge, B or P and they share two or more N, O or C neighbours. A bond is listed as broken or made only if their distance also changes by over 0.5 Å, and a metal's contacts with metals, Si or Ge aren't listed.", "stablest_charge_at_mid-gap": {"r²SCAN": "+1", "r²SCAN+rVV10": "+1", "PBEsol": "+1", "HSE06": "+1", "DD-PBE0": "+1"}, "its_mean_energy_of_solution_eV": {"from_its_crystal": {"r²SCAN": 0.16, "r²SCAN+rVV10": 0.0, "PBEsol": 0.17}, "from_the_free_atom": {"r²SCAN": -3.85, "r²SCAN+rVV10": -4.19, "PBEsol": -4.36, "HSE06": -3.33, "DD-PBE0": -3.34}}, "references'_moments_μB": {"the_free_atom": 1.0, "an_atom_of_its_crystal": {"r²SCAN": 0.7, "r²SCAN+rVV10": 0.7, "PBEsol": 0.0}}, "mean_charge_levels_over_the_valence_edge_eV": {"r²SCAN": {"+3/+1": -0.51, "+1/0": 1.61}, "r²SCAN+rVV10": {"+3/+1": -0.52, "+1/0": 1.6}, "PBEsol": {"+3/+1": -0.49, "+1/0": 1.55}, "HSE06": {"+3/+1": -0.12, "+1/0": 2.04}, "DD-PBE0": {"+3/+1": 0.21, "+1/0": 2.37}}, "methods_agree_on": {"the_stablest_charge": true, "the_sign_from_its_crystal": false, "the_sign_from_the_free_atom": true}, "by_charge": {"0": {"mean_from_its_crystal_eV": {"r²SCAN": 0.22, "r²SCAN+rVV10": 0.07, "PBEsol": 0.39}, "mean_from_the_free_atom_eV": {"r²SCAN": -3.79, "r²SCAN+rVV10": -4.12, "PBEsol": -4.15, "HSE06": -3.14, "DD-PBE0": -3.15}, "r²SCAN_lowest_sites": {"cell 1": {"from_its_crystal_eV": 1.07, "film's_bonds_changed": {"broken": {"C–H": 1}}, "neighbours_Å": "H 1.88, H 2.04, H 2.11, C 2.24, H 2.49, C 2.53, C 2.76, Si 2.78", "cell's_moment_μB": 1.0, "guest's_Hirshfeld_moment_μB": 0.42, "highest_filled_level": {"over_the_film's_valence_edge_eV": 1.99, "share_on_the_guest": 0.32}, "atoms_within_3.6_Å_of_the_guest_xyz": "H 1.06 0.40 1.50; H 1.78 -0.21 -0.98; H 1.00 1.86 -0.15; C -0.10 -2.23 -0.05; H -1.47 2.01 -0.02; C -1.71 1.57 -1.00; Si 1.17 0.13 -2.40; C -2.44 -0.97 0.88; Si -2.63 -0.11 -0.88; Si -1.11 -2.38 1.45; Si -0.43 1.96 -2.34; H 0.67 -1.43 2.74; H 3.09 0.73 0.31; Si -1.41 -2.64 -1.30; C -2.17 -1.18 -2.35; Si 0.96 3.31 -0.50; Si 1.39 -3.29 -0.22"}, "cell 2": {"from_its_crystal_eV": -0.74, "film's_bonds_changed": {"broken": {"Si–C": 3, "Si–H": 1, "C–H": 1}, "made": {"Si–Si": 1, "Si–C": 1, "Si–H": 1, "C–H": 1}}, "neighbours_Å": "H 2.13, C 2.15, H 2.33, C 2.42, H 2.48, H 2.49, H 2.54", "cell's_moment_μB": 1.0, "guest's_Hirshfeld_moment_μB": 0.64, "highest_filled_level": {"over_the_film's_valence_edge_eV": 2.09, "share_on_the_guest": 0.55}, "atoms_within_3.6_Å_of_the_guest_xyz": "H 0.12 -1.76 1.20; C -1.83 0.09 -1.11; H 2.14 0.49 0.80; C -1.19 1.44 1.54; C 2.44 0.31 -0.24; H 0.51 1.57 -1.85; H 2.05 1.08 -0.90; H 1.12 -1.80 -1.40; C -0.62 -1.59 2.02; Si -2.42 1.49 0.12; Si -1.10 0.08 2.77; Si 2.49 -1.49 -0.83; H 1.93 -0.27 2.40; C -0.26 2.23 -2.29; H 2.12 -2.00 1.46; Si -1.74 1.11 -2.61; H 1.41 3.07 0.00; Si -2.89 -1.41 -1.38; Si -0.11 2.93 1.93"}, "cell 3": {"from_its_crystal_eV": 0.33, "film's_bonds_changed": {"broken": {"Si–C": 2, "C–H": 1}, "made": {"Si–H": 1}}, "neighbours_Å": "H 2.09, C 2.21, H 2.21, C 2.23, C 2.28", "cell's_moment_μB": 1.0, "guest's_Hirshfeld_moment_μB": 0.04, "atoms_within_3.6_Å_of_the_guest_xyz": "H 0.99 1.21 1.38; C 1.88 -0.94 0.67; H -1.86 -1.15 0.34; C -0.66 2.06 -0.53; C 0.54 -0.95 -2.00; C -1.46 -1.62 1.26; Si 2.44 0.82 0.91; Si 1.70 -1.95 -0.90; H -2.10 -1.43 -1.40; Si -2.01 2.01 0.72; Si -1.23 -1.06 -2.58; C -1.39 1.30 2.40; H -0.38 1.66 2.58; C 2.40 1.93 -0.56; Si 0.84 3.09 -0.29; Si -0.85 2.10 -2.36; Si -1.78 -0.50 2.83; Si -0.38 -3.22 1.02; Si 1.96 -1.65 2.37; H -3.35 0.61 -0.82; H -2.34 -2.25 1.43; C -3.46 0.92 0.22; C 0.84 -3.48 -0.35"}}}, "+1": {"mean_from_its_crystal_eV": {"r²SCAN": 0.16, "r²SCAN+rVV10": 0.0, "PBEsol": 0.17}, "mean_from_the_free_atom_eV": {"r²SCAN": -3.85, "r²SCAN+rVV10": -4.19, "PBEsol": -4.36, "HSE06": -3.33, "DD-PBE0": -3.34}, "r²SCAN_lowest_sites": {"cell 1": {"from_its_crystal_eV": 0.75, "charge_correction_in_that_eV": 0.28, "film's_bonds_changed": {"broken": {"C–H": 1}}, "neighbours_Å": "H 1.83, H 2.11, H 2.12, C 2.23, H 2.45, C 2.47, C 2.62, Si 2.74", "cell's_moment_μB": 0, "lowest_empty_level": {"over_the_film's_valence_edge_eV": 1.7, "share_on_the_guest": 0.45}, "atoms_within_3.6_Å_of_the_guest_xyz": "H 0.77 0.55 1.57; H 1.10 1.78 -0.26; H 1.72 -0.40 -1.18; C 0.03 -2.22 -0.12; H -1.41 2.00 -0.08; C -1.63 1.53 -1.05; C -2.30 -0.97 0.80; Si -2.56 -0.14 -0.96; Si 1.28 0.11 -2.54; Si -0.99 -2.41 1.39; Si -0.38 1.94 -2.40; H 0.79 -1.48 2.70; H 3.21 0.54 0.08; Si -1.29 -2.67 -1.37; C -2.07 -1.21 -2.42; Si 1.07 3.27 -0.56"}, "cell 2": {"from_its_crystal_eV": -1.02, "charge_correction_in_that_eV": 0.35, "film's_bonds_changed": {"broken": {"Si–C": 3, "Si–H": 1, "C–H": 1}, "made": {"Si–Si": 1, "Si–C": 1, "Si–H": 1, "C–H": 1}}, "neighbours_Å": "C 2.09, H 2.14, C 2.24, H 2.35", "cell's_moment_μB": 0, "lowest_empty_level": {"over_the_film's_valence_edge_eV": 1.63, "share_on_the_guest": 0.56}, "atoms_within_3.6_Å_of_the_guest_xyz": "C -1.68 0.13 -1.24; H 0.33 -1.79 1.12; C -1.02 1.47 1.34; H 2.20 0.53 0.64; C -0.49 -1.54 1.83; C 2.50 0.32 -0.39; H 2.11 1.08 -1.08; H 0.61 1.62 -2.00; H 1.23 -1.85 -1.47; Si -2.34 1.56 -0.03; Si -0.97 0.14 2.64; H 2.06 -0.21 2.26; Si 2.62 -1.48 -0.97; H 2.26 -1.93 1.34; C -0.15 2.27 -2.45; Si -1.62 1.15 -2.76; Si -2.78 -1.37 -1.53; H 1.53 3.11 -0.18; Si 0.04 3.00 1.77; Si -2.07 -2.49 1.28"}, "cell 3": {"from_its_crystal_eV": 0.74, "charge_correction_in_that_eV": 0.31, "film's_bonds_changed": {"broken": {"Si–C": 1}}, "neighbours_Å": "H 2.11, H 2.13, H 2.27, C 2.27, H 2.45, C 2.45, Si 2.52, Si 2.65", "cell's_moment_μB": 0, "highest_filled_level": {"over_the_film's_valence_edge_eV": -0.44, "share_on_the_guest": 0.14}, "lowest_empty_level": {"over_the_film's_valence_edge_eV": 1.42, "share_on_the_guest": 0.4}, "atoms_within_3.6_Å_of_the_guest_xyz": "H -0.96 -1.60 0.98; H 1.03 -1.15 1.46; H 0.16 -0.11 -2.26; C 0.37 1.36 1.78; H -2.07 -0.83 -1.00; C -0.91 2.25 -0.35; Si 2.44 0.13 -0.63; Si 1.17 2.28 -0.69; Si -1.48 1.67 1.55; Si 0.88 -0.17 2.62; C -0.45 0.65 -2.81; C -2.74 0.01 -1.25; Si -1.84 1.53 -1.84; Si -1.82 -1.27 2.22; C -2.85 0.15 1.72; H 1.10 -3.19 -0.46"}}}, "+3": {"mean_from_its_crystal_eV": {"r²SCAN": 4.27, "r²SCAN+rVV10": 4.1, "PBEsol": 3.83}, "mean_from_the_free_atom_eV": {"r²SCAN": 0.26, "r²SCAN+rVV10": -0.1, "PBEsol": -0.7, "HSE06": 0.61, "DD-PBE0": 0.61}, "r²SCAN_lowest_sites": {"cell 1": {"from_its_crystal_eV": 4.26, "charge_correction_in_that_eV": 2.56, "film's_bonds_changed": "none", "neighbours_Å": "H 1.86, H 2.01, H 2.04, H 2.18, H 2.27, H 2.29, C 2.85", "cell's_moment_μB": 0, "lowest_empty_level": {"over_the_film's_valence_edge_eV": -0.48, "share_on_the_guest": 0.64}, "atoms_within_3.6_Å_of_the_guest_xyz": "H -0.14 -1.84 0.27; H -0.65 -0.77 -1.74; H -1.53 1.35 0.09; H -0.17 0.80 -2.02; H 1.38 1.15 1.40; H 1.65 -1.38 0.78; C 0.83 1.22 -1.82; H 0.71 2.14 -1.24; H -0.83 0.52 2.51; Si -2.67 0.46 0.74; C -2.61 -1.09 -0.30; Si -1.46 -2.54 -0.14; Si 2.50 0.22 -1.63; Si 0.09 -1.89 -2.48; C -1.92 0.36 2.45; C 1.90 -1.61 -1.91; Si 2.16 -2.45 -0.23; Si 2.79 1.78 0.98; C 3.48 0.39 0.01; H 3.48 -0.49 0.64"}, "cell 2": {"from_its_crystal_eV": 3.52, "charge_correction_in_that_eV": 2.2, "film's_bonds_changed": {"broken": {"Si–C": 3, "Si–H": 1, "C–H": 1}, "made": {"Si–Si": 1, "Si–C": 1, "Si–H": 1, "C–H": 1}}, "neighbours_Å": "C 2.09, H 2.14, C 2.25, H 2.35, H 2.61", "guest's_Bader_charge_e": 1.83, "cell's_moment_μB": 0, "atoms_within_3.6_Å_of_the_guest_xyz": "C -1.70 0.13 -1.22; H 0.33 -1.74 1.20; C -1.05 1.46 1.35; H 2.18 0.55 0.68; C -0.53 -1.49 1.87; C 2.47 0.34 -0.36; H 2.09 1.09 -1.05; H 1.20 -1.82 -1.43; H 0.61 1.61 -2.04; Si -2.35 1.52 -0.01; Si -1.00 0.18 2.69; H 2.02 -0.23 2.28; Si 2.59 -1.47 -0.93; H 2.20 -2.03 1.38; C -0.17 2.26 -2.46; Si -1.64 1.14 -2.75; H 1.53 3.06 -0.17; Si -2.10 -2.40 1.28; Si -0.02 2.98 1.74; Si -2.80 -1.36 -1.52"}, "cell 3": {"from_its_crystal_eV": 5.04, "charge_correction_in_that_eV": 2.51, "film's_bonds_changed": {"broken": {"Si–H": 1, "Si–C": 1}, "made": {"Si–Si": 1, "C–H": 1}}, "neighbours_Å": "H 2.07, H 2.08, H 2.12, C 2.39, C 2.52, C 2.60, Si 2.61, C 2.72, Si 2.83", "cell's_moment_μB": 0, "lowest_empty_level": {"over_the_film's_valence_edge_eV": -0.56, "share_on_the_guest": 0.61}, "atoms_within_3.6_Å_of_the_guest_xyz": "H -1.17 -1.10 -1.31; H 1.65 0.31 1.22; H -1.40 -1.48 0.59; C -0.68 -1.60 1.42; C 1.29 -0.31 -1.99; C 0.29 2.43 -0.58; C -2.35 1.09 0.28; Si -0.99 2.27 0.83; C 2.49 -0.32 0.88; H -2.43 0.91 -0.79; C -0.23 1.38 2.33; Si -0.45 -0.77 -2.65; Si 0.71 1.59 -2.23; Si 2.42 -1.31 -0.79; Si -0.84 -0.31 2.92; H 0.82 1.65 2.49; Si 0.56 -3.04 1.12; C -0.86 0.99 -3.01; H -1.72 1.36 -2.47; H -1.30 -2.30 2.00; C 1.57 -2.90 -0.40; H -0.37 3.15 -1.12; Si -3.28 -0.27 1.40"}}}}, "charges_with_no_value": {"+2": "In r²SCAN a hole lies in the film, or in a new bond between its anions, in most or all of the cells."}, "doubts": ["Some of these results are doubtful; see the notes after them."], "notes_on_the_results": {"doubts": ["At charge 0 in cell 3, in r²SCAN, r²SCAN+rVV10, PBEsol, HSE06 and DD-PBE0, much of the spin lies in the film, away from the guest.", "At charge +1 in cell 3, a site that was lower only by the film's own settling was passed over.", "At charge +3 in cell 2, in r²SCAN, r²SCAN+rVV10, PBEsol, HSE06 and DD-PBE0, a hole lies in the film, or in a new bond between its anions.", "At charge +3 in cell 3, the film ends 1.25 eV lower in r²SCAN once the guest is taken out again, and that gain isn't counted."]}, "run_times": ["the guest's starting places, by geometry alone, 3 runs: 23 to 33 s each on 4 vCPUs (Intel Xeon).", "relaxations with a learned potential, and not DFT, 24 runs (145 atoms): 7 to 28 s each on one shared H100.", "relaxations at each charge, in r²SCAN at the searches' cutoff, in our DFT code, 3 runs (145 atoms): 85 to 105 s each on one H100.", "relaxations at each charge, in r²SCAN at the searches' cutoff, in our DFT code, 6 runs (145 atoms): 83 to 1,150 s each on 4 vCPUs (AMD EPYC 9755, Intel Xeon).", "single points in r²SCAN, then r²SCAN+rVV10, then PBEsol, with the search for lower states, in our DFT code, 15 runs (144 to 145 atoms): 31 to 291 s each on 8 vCPUs (AMD EPYC, AMD EPYC 9755, Intel Xeon 6975P-C).", "single points in HSE06, then DD-PBE0, with the search for lower states, in our DFT code, 3 runs (144 atoms): 13 to 19 s each on one H200.", "relaxations of the film with the guest taken out, in r²SCAN at the searches' cutoff, in our DFT code, 6 runs (144 atoms): 61 to 320 s each on 4 vCPUs (AMD EPYC, AMD EPYC 9755).", "single points in HSE06, then DD-PBE0, with the search for lower states, in our DFT code, 12 runs (145 atoms): 24 to 49 s each on one H100.", "single points in r²SCAN, with the search for lower states, in our DFT code, 5 runs (144 atoms): 50 to 453 s each on 8 vCPUs (AMD EPYC 9755, Intel Xeon 6975P-C).", "the free atom in r²SCAN, in our DFT code (1 atoms): 70 s on 8 vCPUs (AMD EPYC).", "the free atom in r²SCAN+rVV10, in our DFT code (1 atoms): 98 s on 8 vCPUs (AMD EPYC).", "the free atom in PBEsol, in our DFT code (1 atoms): 54 s on 8 vCPUs (AMD EPYC).", "the free atom in HSE06, in our DFT code (1 atoms): 101 s on 8 vCPUs (AMD EPYC).", "the free atom in DD-PBE0, in our DFT code (1 atoms): 126 s on 8 vCPUs (AMD EPYC).", "the guest's own crystal, relaxed in r²SCAN, in our DFT code (2 atoms): 36 s on 8 vCPUs (AMD EPYC).", "the guest's own crystal, relaxed in r²SCAN+rVV10, in our DFT code (2 atoms): 35 s on 8 vCPUs (AMD EPYC).", "the guest's own crystal, relaxed in PBEsol, in our DFT code (2 atoms): 18 s on 8 vCPUs (AMD EPYC)."]}